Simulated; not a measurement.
{"title": "H• breaking the Si–C back bond of (*C)₃SiH, from the Si side, on 4H-SiC(0001), with one H on each top Si atom", "sort": "a radical's attack on a back bond", "process": "chemical etching, by neutral molecules or atoms in a vacuum, with no ions, light or solvent", "equation": "(*C)₃SiH + H(g) → (*C)₂SiH₂ + *C•", "notation": "A star marks an atom that is bound to the rest of the solid, a dot a dangling bond, and (g) one molecule or atom in the gas.", "surface": "4H-SiC(0001), with one H on each top Si atom.", "molecules": ["H, hydrogen atom"], "series": [{"series": "A radical breaks one of a surface atom's bonds (the etchant: H; the surface: 4H-SiC(0001), with one H on each top Si atom; the site: 1; the bond: to *C (a back bond); the atom's end groups: H; the atom's bonds to the solid: 3)", "what_changes": "the atom that the radical attacks", "here": "the reacting one"}, {"series": "A radical breaks one of a surface atom's bonds (the etchant: H; the atom's end groups: H; the atom's bonds to the solid: 3; the atom that the radical attacks: the reacting one; the kind of bond: one to the solid)", "what_changes": "the surface and its site, and where an atom has unlike bonds the one that breaks", "here": "4H-SiC(0001), with one H on each top Si atom; site 1; (*C)₃SiH; bond to *C (a back bond)"}, {"series": "A radical breaks one of a surface atom's bonds (the etchant: H; the surface: 4H-SiC(0001), with one H on each top Si atom; the site: 1; the atom's end groups at first: H; the atom that the radical attacks: the reacting one; the kind of bond: one to the solid; the earlier steps' gas: H₂)", "what_changes": "the number of earlier steps on that atom", "here": "0, (*C)₃SiH, bond to *C (a back bond)"}], "method": {"slab": "The slab was cut from the bulk crystal, with 4 bilayers and an H-capped back. The lowest bilayer and its H are held. For this record DFT relaxed all but the 36 held atoms of the slab's 120 (Si₄₈C₄₈H₂₄), in a periodic cell of 10.65 by 10.65 Å at 120° (0.98 nm²) that is 25 Å high. The cell's sides and the held atoms' places were set beforehand, with our DFT code, another plane-wave PAW code.", "dft": "Plane-wave PAW DFT in VASP 6.6.1, with a cutoff of 500 eV, the Γ point alone, Gaussian smearing of 0.01 eV and a dipole correction. Each gas is one molecule in a box, at the same cutoff. The PAW datasets are VASP's C_GW_new, H_GW and Si, whose projectors are applied in real space on slabs. Structures were converged on r²SCAN+rVV10's own forces, to 0.03 eV/Å unless a doubt says otherwise, by our optimiser, in which a learned potential only chooses the next point. Each energy is then a single point from a fresh start, with its total moment held at a whole number. Where a closed shell on a slab had orbitals that polarise easily, or a narrow gap, a start with opposed moments was tried too, and a triplet if that won, if the gap was narrow or, in r²SCAN+rVV10, if one atom had filled and empty levels close together. A molecule with a small gap was tried at other total moments. Other methods began from r²SCAN+rVV10's moments, and on a slab kept an open shell's total. The lowest state is given, and that search can miss a lower one. The values in HSE06-D3(BJ), rev-vdW-DF2 and RPBE are such single points on r²SCAN+rVV10's structures, and not those methods' own minima or saddles. RPBE has no dispersion term, so can put a state that dispersion binds, as it does a large adsorbed molecule, far too high. Short launches in RPBE start each run, seed its spins, and print the charges of r²SCAN+rVV10's orbitals, which they then hold still. Their energies and forces, of which VASP can warn, aren't used. HSE06's exact exchange is on VASP's coarser grid (PRECFOCK = Fast), which by an estimate puts about 1% of such cases off by 0.02 to 0.05 eV, or over 10% of a small value.", "search": "Paths were searched with the potential PET-MAD (PET-MAD-S 1.6, learned from r²SCAN without spin), with D3(BJ) added. From 3 choices of reacting atoms it relaxed 80 poses with the bonds half made, tried to climb from 4 of them to saddles, and drove the bonds from 26 other starts, and found 11 paths, repeats included. One of the lowest paths was then tried in DFT. Each saddle has a negative curvature in DFT, and was followed down on both sides. A lower path, or another reaction altogether, may exist. Any barrier between the gas and the path's start wasn't searched for in DFT. Beside those counts, a second search from 24 new starts, with another learned potential, offered DFT one further path. The path that is given came from it. Paths that begin after some other reaction were refused. The lowest product was also sought by a second search, from new starts. Products with no other broken bond were also sought from every side of the bond. In a further try DFT led the etchant to the bond along 4 open lines, which PET-MAD had helped to choose. On a line, one of the etchant's atoms was held near points 0.2 Å apart while the rest relaxed roughly, and was then let go. Saddles were sought freely from the humps of any line that ended as asked. Of 4 starts, none gave the step's new bonds with no other change, and 1 took the etchant to another atom or bond. DFT then repeated 1 refused start, from this try or the earlier searches, with the same step at any atom that is equivalent by symmetry now counting. That gave no sound path that is over 0.1 eV lower.", "clusters": "A value “on a cluster” is the slab's in HSE06-D3(BJ), plus the named method's less HSE06-D3(BJ)'s on C6H25Si6, which is cut from each structure around the reacting atoms, with H on its 19 cut bonds. A gas is its own cluster. Those runs are PySCF's, all-electron and scalar-relativistic (X2C), with density fitting and no counterpoise correction. The functionals are in x2c-TZVPPall with added diffuse functions, and the VV10 and rVV10 terms are evaluated on densities that were converged without them. Whatever the cluster leaves out, such as most of a molecule's binding by dispersion, stays the hybrid's. As a test of the cut, the change from r²SCAN+rVV10 to HSE06-D3(BJ) in the barrier differs by 0.02 eV between cluster and slab, or 4% of that value. In six steps of deposition, ωB97M-V's values on a cluster lay a mean 0.07 eV (6%) from its values on the whole slab in our DFT code, mostly binding more, and 0.19 eV (25%) for one adsorption.", "zero_point_terms": "They are harmonic, from the vibrations of 11 atoms at and around the reacting bonds, with all the others held. DFT's are from central differences of 0.03 Å, which soften the turning of an X–H, so that a free H₂'s or HF's reads up to about 200i cm⁻¹. "}, "known_errors": ["For five abstractions of H from silanes and germane by H or Br atoms in the gas, whose measured activation energies are 0.03 to 0.22 eV, r²SCAN+rVV10 and HSE06-D3(BJ) gave no barrier, and CCSD(T) on r²SCAN+rVV10's paths was 67% too low, so all missed our mark. The highest step of one atom's removal didn't predict the measured activation energies of eight whole etches of Si and SiO₂, and missed our mark. Three of those, all by halogens or their atoms, had a stage for which no path to a stable product was found, and the other five were off by 0.8 eV on average (about 80%). These checks, and any counts of repeated searches, are from calculations in our DFT code, another code. The quickest 26 of 28 steps that were searched afresh in both codes had the same sort of outcome, though in one a search found only a part of the path. Their r²SCAN+rVV10 barriers and other energies differed by a mean 0.018 eV (under 2%), and by at most 0.05 eV but for two reaction energies (0.13 and 0.28 eV), whose searches probably found different products. The other 2 weren't compared.", "In a random 44 steps with a whole barrier, a harder search from another seed moved that by a mean 0.04 eV (3%), and lowered no highest saddle by over 0.05 eV, but in two it found only a barrier 0.3 or 0.5 eV (5 or 48%) higher. Of eight with a partial or stray path, it lowered one by 1.05 eV (75% of those barriers' mean). Of 11 with no barrier, it gave a saddle in one. ", "Energies are electronic ones, extrapolated to no smearing, with no zero-point, thermal or entropy terms and no spin–orbit coupling. They hold for this slab and coverage, and the slab's size wasn't varied for this case.", "A radical's barrier depends on the side from which it comes, and even a harder search can miss the best side. "], "doubts": ["Semilocal DFT spreads an unpaired electron too widely, which usually lowers a radical's barriers, and can remove them."], "reacting_bonds": {"mechanism_searched": "The radical binds to the reacting Si atom, and the bond parts. An attack on the bond's other atom is another step.", "site_and_mechanism": "directly", "bonds_to_form": ["Si85–H121"], "bonds_to_break": ["Si85–C82"]}, "outcome": "One saddle was found on the path.", "values": [{"quantity": "barrier", "definition": "The energy of the saddle less that of the adsorbed complex. The path itself starts 0.10 eV above the latter, and no barrier between those two was calculated. That minimum lies above the reactants apart in ωB97M-V on a cluster, so there the rise from the gas is larger.", "eV": {"r²SCAN+rVV10": 0.52, "HSE06-D3(BJ)": 0.64, "rev-vdW-DF2": 0.38, "RPBE": 0.49, "ωB97M-V on a cluster": 0.73}, "agreement": "The slab's 3 methods with dispersion span 0.26 eV, or 50% of r²SCAN+rVV10's value.", "zero_point_term_to_add_eV": {"r²SCAN+rVV10": 0.13}}, {"quantity": "saddle's energy from the gas", "definition": "The energy of the saddle less that of the reactants apart. It's negative where the saddle lies below the gas's level.", "eV": {"r²SCAN+rVV10": 0.46, "HSE06-D3(BJ)": 0.63, "rev-vdW-DF2": 0.31, "RPBE": 0.57, "ωB97M-V on a cluster": 0.79}, "agreement": "The slab's 3 methods with dispersion agree on the sign, and span 0.32 eV, or 70% of r²SCAN+rVV10's value. RPBE, without dispersion, has the same sign as r²SCAN+rVV10.", "zero_point_term_to_add_eV": {"r²SCAN+rVV10": 0.13}}, {"quantity": "reverse barrier", "definition": "The energy of the saddle less that of the path's end.", "eV": {"r²SCAN+rVV10": 0.04, "HSE06-D3(BJ)": 0.1, "rev-vdW-DF2": -0.04, "RPBE": -0.02, "ωB97M-V on a cluster": 0.2}, "agreement": "The slab's 3 methods with dispersion disagree on the sign, and span 0.14 eV.", "zero_point_term_to_add_eV": {"r²SCAN+rVV10": -0.06}}, {"quantity": "largest rise", "definition": "Each method's own largest rise from one state to a later one, between the reactants and the products, among the states that it calculated. In r²SCAN+rVV10 it's from the adsorbed complex to the saddle.", "eV": {"r²SCAN+rVV10": 0.52, "HSE06-D3(BJ)": 0.64, "rev-vdW-DF2": 0.42, "RPBE": 0.6, "ωB97M-V on a cluster": 0.79}, "agreement": "The slab's 3 methods with dispersion span 0.22 eV, or 42% of r²SCAN+rVV10's value.", "zero_point_term_to_add_eV": {"r²SCAN+rVV10": 0.13}}, {"quantity": "adsorption energy", "definition": "The energy of the adsorbed complex less that of the reactants apart. It's negative where the gas binds, before it reacts. Only places near the reacting sites were searched.", "eV": {"r²SCAN+rVV10": -0.06, "HSE06-D3(BJ)": -0.01, "rev-vdW-DF2": -0.07, "RPBE": 0.08, "ωB97M-V on a cluster": 0.05}, "agreement": "The slab's 3 methods with dispersion agree on the sign, and span 0.06 eV. RPBE, without dispersion, has the opposite sign to r²SCAN+rVV10. ωB97M-V on a cluster has the opposite sign to r²SCAN+rVV10.", "zero_point_term_to_add_eV": {"r²SCAN+rVV10": 0.0}}, {"quantity": "reaction energy", "definition": "The energy of the path's end less that of the reactants apart. It's negative where the step releases energy. The product is the minimum in which this path ends, and may not be the lowest.", "eV": {"r²SCAN+rVV10": 0.42, "HSE06-D3(BJ)": 0.53, "rev-vdW-DF2": 0.35, "RPBE": 0.6, "ωB97M-V on a cluster": 0.58}, "agreement": "The slab's 3 methods with dispersion agree on the sign, and span 0.18 eV, or 43% of r²SCAN+rVV10's value. RPBE, without dispersion, has the same sign as r²SCAN+rVV10.", "zero_point_term_to_add_eV": {"r²SCAN+rVV10": 0.19}}], "rate_constants": {"about": "log₁₀ of rates in s⁻¹ over one saddle at one site, by harmonic transition-state theory. Each takes its method's energies, and r²SCAN+rVV10's quantum vibrations of the atoms that the zero-point terms cover, with those under 50 cm⁻¹ raised to that. The spread is that of the methods with dispersion. It isn't the whole error, since tunnelling, other paths, anharmonic motion and the other atoms' entropy are left out. None is given where a barrier is too low for the theory, or from a molecule that the method binds by under 3kT. They haven't been checked against measurements, and aren't rates of growth or etching.", "tables": [{"of": "From the gas over the saddle. It's for a free site and an ideal gas at 1 Torr, and holds while adsorbed molecules mostly desorb again. None is given where they would mostly fill the site.", "rates": [{"celsius": 25, "log10_per_second": {"r²SCAN+rVV10": -4.6, "HSE06-D3(BJ)": -7.5, "rev-vdW-DF2": -2.1, "RPBE": -6.5, "ωB97M-V on a cluster": -10.1}, "spread_in_decades": 8.0}, {"celsius": 250, "log10_per_second": {"r²SCAN+rVV10": -0.5, "HSE06-D3(BJ)": -2.2, "rev-vdW-DF2": 0.9, "RPBE": -1.6, "ωB97M-V on a cluster": -3.7}, "spread_in_decades": 4.6}, {"celsius": 600, "log10_per_second": {"r²SCAN+rVV10": 1.6, "HSE06-D3(BJ)": 0.6, "rev-vdW-DF2": 2.4, "RPBE": 0.9, "ωB97M-V on a cluster": -0.3}, "spread_in_decades": 2.7}]}, {"of": "Backwards from the path's end over the saddle.", "rates": [{"celsius": 25, "log10_per_second": {"r²SCAN+rVV10": null, "HSE06-D3(BJ)": null, "rev-vdW-DF2": null, "RPBE": null, "ωB97M-V on a cluster": 10.3}}, {"celsius": 250, "log10_per_second": {"r²SCAN+rVV10": null, "HSE06-D3(BJ)": null, "rev-vdW-DF2": null, "RPBE": null, "ωB97M-V on a cluster": 11.5}}, {"celsius": 600, "log10_per_second": {"r²SCAN+rVV10": null, "HSE06-D3(BJ)": null, "rev-vdW-DF2": null, "RPBE": null, "ωB97M-V on a cluster": 12.1}}]}]}, "notes": ["A separate search over sites and conformers found no product of this equation alone that lies more than 0.05 eV below this path's."], "states": {"about": "All of these are r²SCAN+rVV10's, unless a key names another method. An atom's number is its place in the cell, and a bonded neighbour is any atom within about 1.3 times the sum of the covalent radii, which at a saddle can be a mere contact. Energies count from the surface before the step, with any arriving gas far away. An imaginary wavenumber is from DFT's curvature along a direction that the optimiser's model gave, so its size is roughly a lower limit. Stiff vibrations are the harmonic ones above 1300 cm⁻¹, of the atoms around the reacting bonds alone. An atom's moment is that within its Voronoi cell. A slab's gap and edges are those of the whole thin slab at its k-points, surface states and underside included, so they aren't the material's own. The dipole is the whole cell's, and is positive where its positive end is on top. Bader's charges are from VASP's smooth valence density, in basins that critic2 found, and in tests lay up to 0.23 e from those of our DFT code (about 6% of Si's, and 10% of H's). ", "in_order": [{"state": "the surface before the step", "is": "a minimum", "lengths_Å": {"Si85–C82": 1.88}, "stiff_vibrations_per_cm": [2173, 2174, 2184], "bonded_neighbours_Å": {"C82": "Si85 1.88, Si96 1.88, Si94 1.88, Si70 1.89", "Si85": "H109 1.49, C83 1.88, C82 1.88, C73 1.88"}, "bader_charges_e": {"C82": -2.76, "Si85": 2.73}, "gap_eV": {"r²SCAN+rVV10": 2.84, "HSE06-D3(BJ)": 3.44}, "band_edges_from_the_vacuum_eV": {"r²SCAN+rVV10": {"highest_filled": -6.14, "lowest_empty": -3.29}, "HSE06-D3(BJ)": {"highest_filled": -6.51, "lowest_empty": -3.07}}, "dipole_e_Å": -1.04}, {"state": "the arriving gas", "is": "an atom of H", "bonded_neighbours_Å": {"H121": "none"}, "bader_charges_e": {"H121": 0.0}, "moments_muB": {"molecule": 1.0, "H121": 1.0}}, {"state": "the adsorbed complex", "is": "a minimum off the path, the lowest that was found with the gas whole, which may lie at another site", "energy_eV": -0.06, "lengths_Å": {"H121–H120": 1.88, "H121–Si96": 3.26}, "stiff_vibrations_per_cm": [2044, 2173, 2180], "bonded_neighbours_Å": {"Si96": "H120 1.50, C81 1.88, C84 1.88, C82 1.88", "H120": "Si96 1.50", "H121": "none"}, "bader_charges_e": {"Si96": 2.72, "H120": -0.64, "H121": -0.02}, "moments_muB": {"cell": 1.0, "H121": 0.9}, "gap_eV": {"r²SCAN+rVV10": 2.83, "HSE06-D3(BJ)": 3.44}, "dipole_e_Å": -1.09}, {"state": "the path's start", "is": "a minimum", "energy_eV": 0.04, "lengths_Å": {"Si85–H121": 2.3, "Si85–C82": 1.88}}, {"state": "the saddle", "is": "a saddle", "energy_eV": 0.46, "lengths_Å": {"Si85–H121": 1.54, "Si85–C82": 2.32}, "angles_deg": {"C82–Si85–H121": 155}, "imaginary_wavenumber_per_cm": 253, "stiff_vibrations_per_cm": [1842, 2023, 2177, 2183], "bonded_neighbours_Å": {"C82": "Si94 1.86, Si96 1.86, Si70 1.87, Si85 2.32", "Si85": "H109 1.51, H121 1.54, C73 1.88, C83 1.88, C82 2.32", "H121": "Si85 1.54"}, "bader_charges_e": {"C82": -2.32, "Si85": 2.58, "H121": -0.57}, "moments_muB": {"cell": 1.0, "C82": 0.47, "H109": 0.15, "H121": 0.13}, "gap_eV": {"r²SCAN+rVV10": 0.97, "HSE06-D3(BJ)": 1.57}, "dipole_e_Å": -1.03}, {"state": "the path's end", "is": "a minimum", "energy_eV": 0.42, "lengths_Å": {"Si85–H121": 1.5, "Si85–C82": 2.64}, "stiff_vibrations_per_cm": [2086, 2179, 2181, 2188], "bonded_neighbours_Å": {"C82": "Si96 1.84, Si94 1.84, Si70 1.85", "Si85": "H109 1.49, H121 1.50, C83 1.88, C73 1.88", "H121": "Si85 1.50"}, "bader_charges_e": {"C82": -2.22, "Si85": 2.64, "H121": -0.64}, "moments_muB": {"cell": 1.0, "C82": 0.64}, "gap_eV": {"r²SCAN+rVV10": 1.38, "HSE06-D3(BJ)": 2.01}, "dipole_e_Å": -1.02}]}, "structures": {"about": "Positions in Å of the reacting groups and the atoms that hold them, with the vacuum along +z. The minima and saddles are r²SCAN+rVV10's. The slab is periodic in its plane, so two bonded atoms may be printed a cell apart.", "the path's start": "Si70 7.10 3.07 12.76; C73 9.77 4.61 14.67; C82 7.10 3.07 14.65; C83 7.10 6.15 14.67; Si85 7.99 4.61 15.28; Si94 5.33 3.07 15.27; Si96 7.99 1.54 15.27; H109 7.93 4.51 16.78; H121 8.83 6.07 16.84", "the saddle": "Si70 7.10 3.08 12.75; C73 9.79 4.61 14.67; C82 7.05 2.99 14.62; C83 7.08 6.17 14.67; Si85 8.12 4.85 15.51; Si94 5.31 3.07 15.28; Si96 7.99 1.53 15.28; H109 7.62 3.97 16.64; H121 8.65 5.75 16.65", "the path's end": "Si70 7.09 3.06 12.74; C73 9.79 4.63 14.70; C82 6.99 2.89 14.57; C83 7.10 6.18 14.70; Si85 8.20 4.98 15.63; Si94 5.30 3.07 15.28; Si96 8.00 1.51 15.28; H109 7.61 3.96 16.53; H121 8.71 5.86 16.73"}, "notes_on_the_results": {"doubts": ["It ends on a hexagonally stacked bilayer, which is one of this polytype's two sorts of terrace."]}, "run_times": ["search for the step's paths with the learned potential PET-MAD and D3(BJ) (121 atoms): 2,979 s on 16 vCPUs (AMD EPYC).", "starts for a second search with the learned potential PET-MAD and D3(BJ) (121 atoms): 276 s on 8 vCPUs (AMD EPYC).", "searches for saddles and their ends with a learned potential, and not DFT (121 atoms): 7 s on one shared H100.", "single points on a second search's paths with the learned potential PET-MAD and D3(BJ) (121 atoms): 35 s on 4 vCPUs (AMD EPYC).", "search for the lowest product with the learned potential PET-MAD and D3(BJ) (121 atoms): 254 s on 16 vCPUs (AMD EPYC).", "first guesses at the step's saddles with the learned potential PET-MAD and D3(BJ) (121 atoms): 229 s on 16 vCPUs (AMD EPYC).", "relaxations with a learned potential, and not DFT (121 atoms): 20 s on one shared H100.", "checks of the proposed structures with the learned potential PET-MAD and D3(BJ) (121 atoms): 30 s on 8 vCPUs (AMD EPYC).", "search for open lines to the bond with the learned potential PET-MAD and D3(BJ) (121 atoms): 405 s on 16 vCPUs (AMD EPYC).", "search for an intact product with the learned potential PET-MAD and D3(BJ) (121 atoms): 484 s on 16 vCPUs (AMD EPYC).", "single points of a molecule or a capped cluster in HSE06-D3(BJ), ωB97M-V, r²SCAN+rVV10, in a triple-zeta basis, in PySCF, 4 runs (36 to 37 atoms): 327 to 1,112 s each on 16 vCPUs (AMD EPYC, Intel Xeon).", "single points of a molecule or a capped cluster in HSE06-D3(BJ), ωB97M-V, r²SCAN+rVV10, in a triple-zeta basis, in PySCF (1 atoms): 7 s on 8 vCPUs (Intel Xeon)."]}